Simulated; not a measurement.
{"series": "Crystals in P-62m with 3 Ca, 3 Cd and 1+2 X in the primitive cell: Hall coefficients", "what_changes": "the element X, and at times its site or the structure's type", "about": "These values are gathered from the members' own records, and the series may have further members that aren't given here. A pair of members is compared in the methods that have both. The methods disagree on it if two put it in opposite orders, each by more than any stated margin, and it's otherwise too close to tell if one is within that margin. Signs are counted likewise. A percentage is null where the mean size is within the margin. Agreement between methods doesn't show that they're right.", "quantities": [{"quantity": "the mean weak-field Hall coefficient at 295 K, for equal mean free paths, in 1e-10 m³/C", "methods_and_checks": ["Plane-wave PAW DFT, on perfect crystals at zero pressure, some of which may really be disordered, or stable only at another pressure or temperature. The main method is r²SCAN. Every method takes the main one's 0 K lattice. The transport is semiclassical, and the scattering isn't calculated: all states are assumed to have equal paths. The mean is a third of the Hall tensor's trace, and is negative for electrons. Our Hall coefficients missed their lab check, which was fixed beforehand for equal paths. In 15 nonmagnetic compounds at room temperature, two of them silicides and none an aluminide, the main method's differed from the measured ones by a median 59%, with one sign wrong, and 5 of 14 elements' signs were wrong too. For equal times the compounds' differed by 57%, with no sign wrong. With the phonons' own scattering they differed by 39%, with no sign wrong, in the 14 that gave a value. Most of the measurements are of films or were read off figures, and three doubtful ones were left out. Other studies of three of our worst misses, which we looked for only afterwards, differ from those used by up to tenfold and lie nearer to ours, so these figures may overstate our errors up to twofold."], "members": [{"member": "CaCdGe (P-62m)", "note": "In r²SCAN, LAK, HSE06 and r²SCAN with spin–orbit coupling its Fermi surface is small, so a slight shift of its bands or slight doping could change these values greatly. In HSE06 the program found a gap on its coarse mesh, and warned that it may be false. For a field along at least one axis, the Hall coefficient's sign depends on the scattering. In r²SCAN its bands' parts of the mean Hall coefficient for equal paths nearly cancel, so unequal scattering could change even its sign.", "r²SCAN": -60.9, "PBEsol": -48.2, "LAK": -26.5, "HSE06": -65.5, "r²SCAN with spin–orbit coupling": -71.1}, {"member": "CaCdSn (P-62m)", "note": "In LAK and HSE06 its Fermi surface is small, so a slight shift of its bands or slight doping could change these values greatly. The mean Hall coefficient's sign depends on the scattering: r²SCAN's for equal paths is the opposite of that for equal times, and so may be wrong.", "r²SCAN": -51.7, "PBEsol": -22.1, "LAK": -80.9, "HSE06": -90.8, "r²SCAN with spin–orbit coupling": -73.7}, {"member": "CaCdPb (P-62m)", "note": "For a field along at least one axis, the Hall coefficient's sign depends on the scattering.", "r²SCAN": -14.9, "PBEsol": -8.39, "LAK": -25.7, "HSE06": -19.5, "r²SCAN with spin–orbit coupling": -18.5}], "agreement": {"margin": 0.05, "all methods": {"on_each_member's_sign": {"agree": 3, "disagree": 0}, "on_each_pair's_order": {"agree": 2, "disagree": 1}}, "PBEsol against r²SCAN": {"on_each_member's_sign": {"agree": 3, "disagree": 0}, "on_each_pair's_order": {"agree": 3, "disagree": 0}, "mean_difference": 16.3, "mean_absolute_difference_as_percent_of_the_mean_size": 38.3, "mean_absolute_difference_in_changes_between_members_as_percent_of_their_mean_size": 50.2}, "LAK against r²SCAN": {"on_each_member's_sign": {"agree": 3, "disagree": 0}, "on_each_pair's_order": {"agree": 2, "disagree": 1}, "mean_difference": -1.87, "mean_absolute_difference_as_percent_of_the_mean_size": 58.4, "mean_absolute_difference_in_changes_between_members_as_percent_of_their_mean_size": 138.3}, "HSE06 against r²SCAN": {"on_each_member's_sign": {"agree": 3, "disagree": 0}, "on_each_pair's_order": {"agree": 2, "disagree": 1}, "mean_difference": -16.1, "mean_absolute_difference_as_percent_of_the_mean_size": 37.9, "mean_absolute_difference_in_changes_between_members_as_percent_of_their_mean_size": 75.0}, "r²SCAN with spin–orbit coupling against r²SCAN": {"on_each_member's_sign": {"agree": 3, "disagree": 0}, "on_each_pair's_order": {"agree": 2, "disagree": 1}, "mean_difference": -11.9, "mean_absolute_difference_as_percent_of_the_mean_size": 28.1, "mean_absolute_difference_in_changes_between_members_as_percent_of_their_mean_size": 40.0}}}, {"quantity": "the mean weak-field Hall coefficient at 295 K, for equal relaxation times, in 1e-10 m³/C", "methods_and_checks": ["Plane-wave PAW DFT, on perfect crystals at zero pressure, some of which may really be disordered, or stable only at another pressure or temperature. The main method is r²SCAN. Every method takes the main one's 0 K lattice. The transport is semiclassical, and the scattering isn't calculated: all states are assumed to have equal times. The mean is a third of the Hall tensor's trace, and is negative for electrons. Our Hall coefficients missed their lab check, which was fixed beforehand for equal paths. In 15 nonmagnetic compounds at room temperature, two of them silicides and none an aluminide, the main method's differed from the measured ones by a median 59%, with one sign wrong, and 5 of 14 elements' signs were wrong too. For equal times the compounds' differed by 57%, with no sign wrong. With the phonons' own scattering they differed by 39%, with no sign wrong, in the 14 that gave a value. Most of the measurements are of films or were read off figures, and three doubtful ones were left out. Other studies of three of our worst misses, which we looked for only afterwards, differ from those used by up to tenfold and lie nearer to ours, so these figures may overstate our errors up to twofold."], "members": [{"member": "CaCdGe (P-62m)", "note": "In r²SCAN, LAK, HSE06 and r²SCAN with spin–orbit coupling its Fermi surface is small, so a slight shift of its bands or slight doping could change these values greatly. In HSE06 the program found a gap on its coarse mesh, and warned that it may be false. For a field along at least one axis, the Hall coefficient's sign depends on the scattering. In r²SCAN its bands' parts of the mean Hall coefficient for equal paths nearly cancel, so unequal scattering could change even its sign.", "r²SCAN": -58.7, "PBEsol": -20.3, "LAK": -0.459, "HSE06": -106.0, "r²SCAN with spin–orbit coupling": -73.6}, {"member": "CaCdSn (P-62m)", "note": "In LAK and HSE06 its Fermi surface is small, so a slight shift of its bands or slight doping could change these values greatly. The mean Hall coefficient's sign depends on the scattering: r²SCAN's for equal paths is the opposite of that for equal times, and so may be wrong.", "r²SCAN": 48.0, "PBEsol": -2.99, "LAK": 166.0, "HSE06": 82.6, "r²SCAN with spin–orbit coupling": 30.7}, {"member": "CaCdPb (P-62m)", "note": "For a field along at least one axis, the Hall coefficient's sign depends on the scattering.", "r²SCAN": -4.83, "PBEsol": -6.12, "LAK": -0.341, "HSE06": -6.09, "r²SCAN with spin–orbit coupling": -5.6}], "agreement": {"margin": 0.05, "all methods": {"on_each_member's_sign": {"agree": 2, "disagree": 1}, "on_each_pair's_order": {"agree": 3, "disagree": 0}}, "PBEsol against r²SCAN": {"on_each_member's_sign": {"agree": 2, "disagree": 1}, "on_each_pair's_order": {"agree": 3, "disagree": 0}, "mean_difference": -4.63, "mean_absolute_difference_as_percent_of_the_mean_size": 81.3, "mean_absolute_difference_in_changes_between_members_as_percent_of_their_mean_size": 83.8}, "LAK against r²SCAN": {"on_each_member's_sign": {"agree": 3, "disagree": 0}, "on_each_pair's_order": {"agree": 3, "disagree": 0}, "mean_difference": 60.2, "mean_absolute_difference_as_percent_of_the_mean_size": 162.0, "mean_absolute_difference_in_changes_between_members_as_percent_of_their_mean_size": 106.4}, "HSE06 against r²SCAN": {"on_each_member's_sign": {"agree": 3, "disagree": 0}, "on_each_pair's_order": {"agree": 3, "disagree": 0}, "mean_difference": -4.65, "mean_absolute_difference_as_percent_of_the_mean_size": 74.6, "mean_absolute_difference_in_changes_between_members_as_percent_of_their_mean_size": 76.8}, "r²SCAN with spin–orbit coupling against r²SCAN": {"on_each_member's_sign": {"agree": 3, "disagree": 0}, "on_each_pair's_order": {"agree": 3, "disagree": 0}, "mean_difference": -11.0, "mean_absolute_difference_as_percent_of_the_mean_size": 29.6, "mean_absolute_difference_in_changes_between_members_as_percent_of_their_mean_size": 15.5}}}, {"quantity": "the transverse magnetoresistance at 295 K, in 10 T and for a path of 10 nm, in %", "methods_and_checks": ["Plane-wave PAW DFT, on perfect crystals at zero pressure, some of which may really be disordered, or stable only at another pressure or temperature. The main method is r²SCAN. Every method takes the main one's 0 K lattice. The transport is semiclassical, and the scattering isn't calculated: all states are assumed to have equal paths. It's a mean over three axes at right angles, and has no lab check."], "members": [{"member": "CaCdGe (P-62m)", "note": "In r²SCAN, LAK, HSE06 and r²SCAN with spin–orbit coupling its Fermi surface is small, so a slight shift of its bands or slight doping could change these values greatly. In HSE06 the program found a gap on its coarse mesh, and warned that it may be false.", "r²SCAN": 4.1, "PBEsol": 3.4, "LAK": 8.5, "HSE06": 5.2, "r²SCAN with spin–orbit coupling": 4.0}, {"member": "CaCdSn (P-62m)", "note": "In LAK and HSE06 its Fermi surface is small, so a slight shift of its bands or slight doping could change these values greatly.", "r²SCAN": 3.8, "PBEsol": 2.3, "LAK": 5.3, "HSE06": 5.0, "r²SCAN with spin–orbit coupling": 3.4}, {"member": "CaCdPb (P-62m)", "r²SCAN": 1.8, "PBEsol": 1.6, "LAK": 2.6, "HSE06": 2.2, "r²SCAN with spin–orbit coupling": 1.4}], "agreement": {"margin": 0.01, "all methods": {"on_each_member's_sign": {"agree": 3, "disagree": 0}, "on_each_pair's_order": {"agree": 3, "disagree": 0}}, "PBEsol against r²SCAN": {"on_each_member's_sign": {"agree": 3, "disagree": 0}, "on_each_pair's_order": {"agree": 3, "disagree": 0}, "mean_difference": -0.8, "mean_absolute_difference_as_percent_of_the_mean_size": 24.7, "mean_absolute_difference_in_changes_between_members_as_percent_of_their_mean_size": 56.5}, "LAK against r²SCAN": {"on_each_member's_sign": {"agree": 3, "disagree": 0}, "on_each_pair's_order": {"agree": 3, "disagree": 0}, "mean_difference": 2.23, "mean_absolute_difference_as_percent_of_the_mean_size": 69.1, "mean_absolute_difference_in_changes_between_members_as_percent_of_their_mean_size": 156.5}, "HSE06 against r²SCAN": {"on_each_member's_sign": {"agree": 3, "disagree": 0}, "on_each_pair's_order": {"agree": 3, "disagree": 0}, "mean_difference": 0.9, "mean_absolute_difference_as_percent_of_the_mean_size": 27.8, "mean_absolute_difference_in_changes_between_members_as_percent_of_their_mean_size": 34.8}, "r²SCAN with spin–orbit coupling against r²SCAN": {"on_each_member's_sign": {"agree": 3, "disagree": 0}, "on_each_pair's_order": {"agree": 3, "disagree": 0}, "mean_difference": -0.3, "mean_absolute_difference_as_percent_of_the_mean_size": 9.3, "mean_absolute_difference_in_changes_between_members_as_percent_of_their_mean_size": 13.0}}}]}